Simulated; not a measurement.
{"fragment": "NH2NH", "formula": "H3N2", "covered_by": "NH*, 10 in the cell, or 9.4 a nm²", "face": "Rh(211)", "about": "Part of a network of reactions for the thermal atomic layer deposition of Rh on itself. The slab was cut from the crystal at rev-vdW-DF2's lattice (a = 3.811 Å), and is 8.4 Å thick, with its lowest 50% of atoms held. It has (111) terraces three atoms wide, between (100) steps. In rev-vdW-DF2's tests of this slab with Cl, CO and an adatom, a finer k-mesh than the energies' moved an energy of adsorption by up to 0.02 eV (1.3%), a wider cell (where the site was the same) by 0.006 eV (0.4%), and more held layers by 0.03 eV (1.7%), where the percentages are of those energies' mean size. The clean slab has no moment in rev-vdW-DF2, but r²SCAN+rVV10 has a magnetic state that is 2 meV an atom lower, which isn't used.", "method": "Plane-wave PAW DFT in our DFT code. rev-vdW-DF2 made the structures and vibrations, from starts that learned potentials proposed, and r²SCAN+rVV10, optB88-vdW and RPBE are single points on those structures. optB88-vdW is close kin to rev-vdW-DF2, so their agreement shows little. RPBE has no dispersion, so it binds large fragments too weakly, to the slab and to each other. A star marks what is adsorbed. Energies are electronic, with no zero-point energy unless they say so. PET-MAD ran with D3 dispersion. The slab is Rh72, with its lowest 36 atoms held, in a cell of 1.07 nm² by 25 Å, with a dipole correction. Its k-mesh is 2×2 shifted for structures and 3×3 for energies, which are extrapolated from a Gaussian smearing of 0.2 eV. Each energy had a search for lower electronic states. rev-vdW-DF2's also tested for a magnet, and the other methods have spin only where it found one. In a bond or a structure the slab's atoms are marked (s) and the layer's (l), and z is from the slab's highest atom under the layer alone. Atoms count as bonded within 1.22 times the sum of their covalent radii plus 0.1 Å, and hollows of different stacking aren't told apart. Wavenumbers are with the slab held still, so by the reduced mass the stretch of a bond to one of its atoms is too low, by up to about half where that atom is much the lighter. The layer is held still too, so the stretch of a heavy atom's bond to one of its light atoms can be several times too low. The layer's copies are spectators, and whatever the equation names is added to them. Every structure has that same count, which stay whole on the slab but are arranged anew, and its energy is taken against the layer alone, as its own search arranged it, which needn't be the lowest way. What is added can squeeze the spectators into the rest of a small cell, which can cost more than on a wide face at this coverage. Only a metal atom that is added, bare or in a complex, may bond to spectators, and not if one of its ligands is their like. Any other bond to one counts as another species, and so as another step. Whether such a layer would form, or last at a process's temperature, isn't tested here.", "the_layer_alone_in_rev-vdW-DF2": {"copies_by_their_bonds": {"N to 3 Rh": 6, "N to 4 Rh": 2, "N to 2 Rh": 2}}, "known_errors": ["Against 9 binding energies of H, O and small molecules on Ru, Rh and Ir, derived from measurements, the mean absolute error was 0.33 eV (29% of the mean size) in rev-vdW-DF2, 0.49 (43%) in r²SCAN+rVV10, 0.33 (29%) in optB88-vdW and 0.29 (25%) in RPBE. In rev-vdW-DF2, all of them were too strong. RPBE's error is mostly that of NH₃ and two alkanes, which it binds too weakly or not at all. In rev-vdW-DF2, 7 differences between them of over 0.2 eV (0.61 on average) were 25% off, and 100% had the right sign. So rev-vdW-DF2 missed our pass mark (0.2 eV and 25%, with differences under 50% off and 85% right in sign). Trends between faces are barely tested. No measured case had a halogen, a precursor or a large ligand, or was on Mo or a compound.", "That check is of clean faces. Among spectators only two values were checked, water's binding among O on Ru and CO's barrier to burning among O on Rh (with 0.44 of a layer, against the measured 0.5), and the mean absolute error was 0.18 eV (20% of the mean size) in rev-vdW-DF2, 0.33 (37%) in r²SCAN+rVV10, 0.18 (21%) in optB88-vdW and 0.27 (30%) in RPBE. These are too few for a pass.", "A lower arrangement may exist. A fragment that is no step's reactant has seldom had such a start.", "Of 161 random states and tops on covered faces, a search twice as long from another seed found one lower by over 0.1 eV for 29 (18%), by 1.12 eV at most, and only a higher one for 25. It found one for 1 of the 2 that had none.", "In 14 random cases with no spin in the narrower cells, VASP's r²SCAN+rVV10 gave the saddles' heights over their two ends within 0.008 eV of this program's on average (1.0% of their mean size), and 0.04 eV at worst."], "search": "The learned potential PET-MAD relaxed 56 starts, and then 32 changes to the lowest. One more had DFT's state on the clean face, held while the spectators settled. Some were set aside, as two spectators came within bonding distance (6 starts); a spectator broke up (2 starts); it bonded to a spectator (1 start). Another learned potential relaxed the lowest again. DFT relaxed 4 of the proposed structures.", "reaction": "2 NH3(g) → NH2NH* + 1.5 H2(g)", "its_energy_eV": {"covered": {"rev-vdW-DF2": 1.36, "r²SCAN+rVV10": 1.35, "optB88-vdW": 1.32, "RPBE": 2.27, "range": "0.95 eV, 60% of their mean size (0.04 eV without RPBE)", "signs": "agree"}, "clean": {"rev-vdW-DF2": 0.3, "r²SCAN+rVV10": 0.29, "optB88-vdW": 0.32, "RPBE": 1.3}}, "rise_from_the_clean_face_eV": {"rev-vdW-DF2": 1.06, "r²SCAN+rVV10": 1.05, "optB88-vdW": 1.0, "RPBE": 0.97, "range": "0.09 eV, 9% of their mean size (0.06 eV without RPBE)", "signs": "agree"}, "in_rev-vdW-DF2": {"bonded": "N to 2 Rh", "bonded_on_the_clean_face": "N to 2 Rh; N to 1 Rh", "bonds_to_the_slab_Å": {"N1–Rh(s)": [2.04, 2.05]}, "own_bonds_Å": {"N1–H2": 1.03, "N1–N3": 1.43, "N3–H4": 1.02, "N3–H5": 1.03}, "bader_charge_e": -0.19, "bader_charges_e": {"N1": -0.6, "H2": 0.35, "N3": -0.65, "H4": 0.34, "H5": 0.36}, "work_function_eV": {"the_layer_alone": 3.76, "with_it": 3.75}, "wavenumbers_cm-1": "79 161 197 263 460 488 834 881 1083 1201 1361 1599 3246 3304 3405", "to_the_nearest_spectators_Å": ["H2–H(l) 1.93", "N1–N(l) 2.85", "N1–N(l) 3.06"], "structure_Å": "N1 0.00 0.00 1.25; H2 0.59 0.84 1.26; N3 -0.22 -0.38 2.61; H4 -1.04 -1.00 2.62; H5 0.58 -0.97 2.88; Rh(s) -1.55 0.23 -0.05; Rh(s) 0.66 -1.47 -0.02; H(l) 2.49 0.70 0.94; N(l) 2.06 -1.97 1.25; N(l) -2.66 -1.32 0.52"}, "run_times": ["a search for a fragment's layers with the learned potential PET-MAD (120 atoms): 2,578 s on 16 vCPUs (AMD EPYC).", "anneals by molecular dynamics, and relaxations with a learned potential, and not DFT (92 atoms): 80 s on one shared H100.", "relaxations with a learned potential, and not DFT, 2 runs (92 to 97 atoms): 1 to 2 s each on one shared H100.", "rev-vdW-DF2 relaxation of a slab in our DFT code, 8 runs (92 to 97 atoms): 140 to 215 s each on 16 vCPUs (AMD EPYC).", "rev-vdW-DF2 single point on a slab in our DFT code, with a search for lower electronic states, 3 runs (92 to 97 atoms): 44 to 454 s each on 16 vCPUs (AMD EPYC).", "a search for a fragment's poses with the learned potential PET-MAD (77 atoms): 141 s on 16 vCPUs (AMD EPYC).", "a search for a fragment's poses among spectators with the learned potential PET-MAD (97 atoms): 348 s on 16 vCPUs (AMD EPYC).", "a search for spectators' places around a held fragment with the learned potential PET-MAD (97 atoms): 147 s on 16 vCPUs (AMD EPYC).", "r²SCAN+rVV10 single point on a slab in our DFT code, with a search for lower electronic states, 2 runs (92 to 97 atoms): 251 to 275 s each on 16 vCPUs (AMD EPYC).", "optB88-vdW single point on a slab in our DFT code, with a search for lower electronic states, 2 runs (92 to 97 atoms): 66 to 213 s each on 16 vCPUs (AMD EPYC).", "RPBE single point on a slab in our DFT code, with a search for lower electronic states, 2 runs (92 to 97 atoms): 65 to 82 s each on 16 vCPUs (AMD EPYC).", "rev-vdW-DF2 force constants of an adsorbate by finite differences in our DFT code (97 atoms): 784 s on 16 vCPUs (AMD EPYC)."]}